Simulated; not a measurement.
{"formula": "K2AgSb", "space_group": "Cmcm", "property": "second-order optical susceptibility", "method": {"name": "the symmetry of the structure as r²SCAN+rVV10 relaxed it, within 0.03 Å", "program": "dft", "known_error": "It is exact for that structure, but the relaxation can lose a weak distortion, and can't find one that the starting structure's symmetry forbids."}, "notes": ["The values leave out spin–orbit coupling.", "The remaining notes are on the crystal's structure and ground state.", "The gap in r²SCAN+rVV10 is typically 20 to 30% too narrow, by our tests."], "structure": {"cell": {"a": 10.384, "b": 8.283, "c": 6.199}, "sites": [["K", "8g", 0.1719, 0.3526, 0.25], ["Ag", "4a", 0, 0, 0], ["Sb", "4c", 0, 0.7338, 0.25]], "relaxed_in": "r²SCAN+rVV10", "starting_structure": "a measured one from the Crystallography Open Database"}, "values": {"powder_d_pm_per_V": 0.0, "largest_d_with_pump_and_harmonic_polarised_alike_pm_per_V": 0.0}, "ground_state": {"method": "r²SCAN+rVV10", "program": "dft", "energy_above_hull_meV_per_atom": 0, "magnetic_order": "none"}, "notes_on_the_results": {"notes": ["It is zero, since the crystal has an inversion centre.", "The remaining notes are on the crystal's structure and ground state.", "The crystal's relaxation began in space group C222_1 with 8 atoms in the primitive cell, and ended within 0.03 Å of the higher symmetry of space group Cmcm."]}}